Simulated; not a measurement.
{"formula": "SiO2", "space_group": "I-43m", "property": "second-order optical susceptibility", "method": {"name": "r²SCAN perturbation theory to third order, for the electrons at low frequency with the ions held", "program": "The DFT code, with our own scripts for the figures over directions", "known_error": "In our tests on 17 crystals with gaps over 1.5 eV in r²SCAN, a main entry was typically 15% from the one measured with infrared light and at worst 3 times it, in NaNO₂, and small entries were far rougher."}, "notes": ["The response has local fields but no excitons, and keeps r²SCAN's own gap, which is about 6.5 eV on its k-mesh, though a mesh can miss the band edges.", "d is half of χ⁽²⁾, in Voigt's notation with x, y and z along a, b and c. Symmetry, and Kleinman's at low frequency, gives the entries that aren't listed, and all change sign in the inverted crystal.", "A powder's d is Kurtz and Perry's root mean square over orientations, which ignores phase matching. The largest d is a size, without its sign.", "Miller's ratio is the powder's d over the cube of the mean linear susceptibility.", "A direction in square brackets is a lattice vector's.", "The remaining notes are on the crystal's structure and ground state.", "The gap in r²SCAN is typically 20 to 30% too narrow, by our tests."], "caution": "The crystal's structure or ground state is in some doubt; see the notes after the results.", "structure": {"cell": {"a": 8.774}, "sites": [["Si", "12d", 0.25, 0.5, 0], ["O", "24g", 0.1452, 0.1452, 0.4597]], "relaxed_in": "r²SCAN", "starting_structure": "a calculated one from the Materials Project"}, "values": {"powder_d_pm_per_V": 0.2, "largest_d_with_pump_and_harmonic_polarised_alike_pm_per_V": 0.27, "light_polarised_for_that_d": "along [111]", "d_pm_per_V": {"d14": 0.23}, "refractive_index": 1.372, "miller_ratio_pm_per_V": 0.286}, "measured": ["Measured on SiO2 (amorphous, fused quartz): refractive index 1.46 (visible).", "Measured on SiO2 (quartz, P3121): refractive index 1.544 (optical frequencies).", "Measured on SiO2 (quartz, P3121): refractive index 1.553 (at 589.3 nm, 293 K)."], "ground_state": {"method": "r²SCAN", "program": "dft", "energy_above_hull_meV_per_atom": 16, "magnetic_order": "none"}, "notes_on_the_results": {"notes": ["The remaining notes are on the crystal's structure and ground state.", "The crystal lies 16 meV per atom above another structure of this formula, a measured one (COD 9005017) in space group P3_221."]}, "run_times": {"this_property": ["r²SCAN DFPT Raman tensors and χ⁽²⁾ with their ground state (18 atoms, 2×2×2 k-mesh, 3×3×3 k-mesh for the density and further k-points of its own for the field's response): 21 s on 16 vCPUs (Intel Xeon)."]}}